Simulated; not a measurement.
{"formula": "CrGeNbO6", "space_group": "P4_2nm", "property": "lattice thermal conductivity", "of": {"temperature_K": 300}, "method": {"name": "the phonons' Boltzmann equation with three-phonon, four-phonon and isotope scattering but none by spins, and wave-like tunnelling between branches, on forces from r²SCAN+U", "program": "The DFT code, phono3py 4.13 and FourPhonon 1.3, with our own scripts for the force constants", "known_error": "In our test of r²SCAN near 300 K on 44 crystals that are bonded in three dimensions, it lay typically 13% above single crystals' measured values and 50% above polycrystals', and one in ten was off by a factor of 2. None of those was a metal or a magnet, or held hydrogen."}, "notes": ["The conductivity is a mean over directions, for the perfect lattice as it is at 0 K, whether or not that survives to this temperature.", "The force constants were fitted to the forces in 78 randomly displaced supercells, with Born charges found by perturbation theory with PBEsol+U, on the crystal as relaxed in that, with a U of 2.8 eV on Cr.", "The forces are those of the antiferromagnetic state that was calculated, at 0 K. Heat that the spins carry is left out, and so is their scattering of phonons. That scattering would lower the lattice's part, above all where the spins are disordered. In our test at 300 K, MnF₂, MnO and MnTe, and NiO and Fe₂O₃ with a U, came out at 0.7 to 1.4 times their measured conductivities, but Cr₂O₃ at 3.4 times.", "The strongest bonds set the cubic forces' share, which says little of a loosely held atom.", "The carriers' medians are weighted by the heat that each mode carries, and that of the free path needn't be the product of the other two. These medians follow whichever modes still carry the heat, so more scattering can raise them.", "Branches are counted from the lowest at each wavevector.", "The phonons' mesh has 405 wavevectors, and a listed mode's share of the heat is that of all its equivalent wavevectors together. The modes nearest Γ also stand for the longer waves that the mesh misses, so their shares, and those of the lowest frequencies, depend on the mesh.", "Tunnelling between branches is in the conductivity, and is left out of the shares of the heat and of the medians.", "The crystal is taken as perfectly ordered, and any mixing of its elements on one kind of site, as in a solid solution, would usually lower the conductivity, and greatly if their masses differ widely.", "The heat capacity and the diffusivity too are the vibrations' alone.", "Wavevectors q are in the reciprocal axes of the conventional cell.", "The remaining notes are on the crystal's structure and ground state.", "In our tests on oxides, the gap in r²SCAN with a U missed measured ones by 0.5 eV on average, and was about as often too wide as too narrow.", "r²SCAN+U can choose the wrong magnetic order, or give one to a crystal that really has none."], "structure": {"cell": {"a": 4.577, "c": 8.903}, "sites": [["Cr", "2a", 0, 0, 0], ["Ge", "2a", 0, 0, 0.3323], ["Nb", "2a", 0, 0, 0.6701], ["O", "4c", 0.1901, 0.1901, 0.1723], ["O", "4c", 0.1913, 0.1913, 0.4929], ["O", "4c", 0.2053, 0.2053, 0.8294]], "relaxed_in": "r²SCAN+U (U = 1 eV on Cr)", "starting_structure": "a calculated one from the Alexandria database"}, "values": {"conductivity_W_per_m_K": 14, "conductivity_by_axis_W_per_m_K": {"a": 14, "b": 14, "c": 14}, "isotopically_pure_conductivity_W_per_m_K": 14, "conductivity_in_100_nm_grains_W_per_m_K": 8.5, "conductivity_by_axis_within_one_100_nm_grain_W_per_m_K": {"a": 8.8, "b": 8.8, "c": 8.0}, "frequency_below_which_heat_is_carried_in_100_nm_grains_cm-1": {"50%": 128, "90%": 309}, "percent_of_heat_by_the_lowest_three_branches_in_100_nm_grains": 47, "lattice_thermal_diffusivity_mm2_per_s": 4.8, "isochoric_heat_capacity_MJ_per_m3_K": 2.87, "heat_carriers": {"median_free_path_nm": 46, "median_speed_km_per_s": 4.1, "median_lifetime_ps": 8.3, "percent_of_heat_capacity_that_carries_half_the_heat": 0.88}, "frequency_below_which_heat_is_carried_cm-1": {"50%": 98, "90%": 261}, "percent_of_heat_by_frequency_cm-1": {"0 to 50": 17, "50 to 100": 34, "100 to 150": 22, "150 to 200": 10, "200 to 250": 5, "250 to 300": 4, "300 to 350": 3, "over 350": 4}, "percent_of_heat_by_branch": {"1": 27, "2": 16, "3": 20, "4": 5, "5": 10, "6": 3, "7 to 54": 20}, "modes_that_carry_the_most_heat": [{"branch": 3, "at": "q = (0, 0, 1/5)", "equivalent_wavevectors": 2, "frequency_cm-1": 70, "speed_km_per_s": 9.2, "lifetime_ps": 54, "percent_of_heat": 6.5}, {"branch": 3, "at": "q = (1/9, 0, 0)", "equivalent_wavevectors": 4, "frequency_cm-1": 59, "speed_km_per_s": 7.2, "lifetime_ps": 29, "percent_of_heat": 4.7}, {"branch": 1, "at": "q = (1/9, 0, 0)", "equivalent_wavevectors": 4, "frequency_cm-1": 37, "speed_km_per_s": 4.4, "lifetime_ps": 66, "percent_of_heat": 4.1}, {"branch": 1, "at": "q = (1/9, 0, 1/5)", "equivalent_wavevectors": 8, "frequency_cm-1": 48, "speed_km_per_s": 4.2, "lifetime_ps": 43, "percent_of_heat": 4.0}, {"branch": 1, "at": "q = (1/9, 1/9, 0)", "equivalent_wavevectors": 4, "frequency_cm-1": 35, "speed_km_per_s": 3.2, "lifetime_ps": 140, "percent_of_heat": 3.8}, {"branch": 2, "at": "q = (1/9, 0, 0)", "equivalent_wavevectors": 4, "frequency_cm-1": 51, "speed_km_per_s": 6.1, "lifetime_ps": 21, "percent_of_heat": 2.4}, {"branch": 1, "at": "q = (2/9, 1/9, 0)", "equivalent_wavevectors": 8, "frequency_cm-1": 73, "speed_km_per_s": 6.0, "lifetime_ps": 16, "percent_of_heat": 2.3}, {"branch": 2, "at": "q = (1/9, 0, 1/5)", "equivalent_wavevectors": 8, "frequency_cm-1": 59, "speed_km_per_s": 5.1, "lifetime_ps": 16, "percent_of_heat": 2.1}], "heat_capacity_weighted_anharmonic_linewidth_percent_of_frequency": 1.4, "cubic_forces_at_classical_thermal_displacements_percent_of_harmonic": 13, "four_phonon_percent_of_heat_carrying_phonons_scattering": 4, "tunnelling_percent_of_conductivity": 4}, "ground_state": {"method": "r²SCAN+U", "program": "dft", "energy_above_hull_meV_per_atom": 22, "magnetic_order": "antiferromagnetic"}, "notes_on_the_results": {"notes": ["The conductivity would be 4% higher without four-phonon scattering, and 1% higher in the relaxation-time approximation.", "Our own correction for the longest sound waves, which phono3py's mesh samples poorly, gives 14% of the conductivity.", "The grains' walls are taken to scatter every phonon. The conductivity in grains includes 0.58 W/(m K) of tunnelling, which was calculated again with the walls' scattering added to the modes' widths. The values by axis within one grain include tunnelling.", "Tunnelling isn't calculated again for the mean values without four-phonon scattering and with one isotope of each element, but is held at 0.58 W/(m K).", "By the fitted force constants, the lowest optical mode at Γ is 90 cm⁻¹, moving the atoms mostly perpendicular to c, with 61% of its kinetic energy on Nb and 31% on Ge; and the lowest mode of the waves that double the cell, at Z, is 62 cm⁻¹, moving the atoms mostly perpendicular to c, with 47% of its kinetic energy on Nb, 27% on Ge and 18% on O. A mode can be low because its atoms are heavy, so these shares needn't show which atom is held most loosely.", "A separate calculation of its harmonic spectrum, by frozen waves, found no imaginary mode at its own wavevectors."]}, "run_times": {"this_property": ["Drawing of randomly displaced supercells: 2 s on 4 vCPUs (AMD EPYC).", "r²SCAN+U single point, 82 runs (spin-polarised): from 11 s (54 atoms, 2×2×2 k-mesh) to 44 s (90 atoms, 2×2×2 k-mesh) on 16 vCPUs (AMD EPYC), summing to 34 min.", "PBEsol+U single point, 2 runs (18 atoms, spin-polarised): 17 s (75 k-points) and 26 s (192 k-points) on 4 vCPUs (AMD EPYC).", "PBEsol+U relaxation (18 atoms, 75 k-points, spin-polarised, 5 steps): 11 s on 16 vCPUs (AMD EPYC).", "PBEsol+U single point with band energies, 2 runs (18 atoms, 192 k-points, spin-polarised): 19 s (bands at 49 k-points) and 22 s (bands at 86 k-points) on 16 vCPUs (AMD EPYC).", "PBEsol+U DFPT permittivity and Born charges with their ground state (18 atoms, 72 k-points, further k-points of its own for the field's response, spin-polarised): 37 s on 16 vCPUs (AMD EPYC).", "phono3py and FourPhonon, phonon Boltzmann transport with three-phonon scattering and randomly sampled four-phonon processes, after a fit of force constants to given forces (18 atoms, 405 three-phonon q-points): 3.3 min on 16 vCPUs (AMD EPYC).", "Together these used 11 vCPU-hours."]}}